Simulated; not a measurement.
{"series": "CH3CN* → CH2CN* + H* on CoAl(110)", "what_changes": "the layer that covers the face", "about": "These values are gathered from the members' own records, and the series may have further members that aren't given here. A pair of members is compared in the methods that have both. The methods disagree on it if two put it in opposite orders, each by more than any stated margin, and it's otherwise too close to tell if one is within that margin. Signs are counted likewise. A percentage is null where the mean size is within the margin. Agreement between methods doesn't show that they're right.", "quantities": [{"quantity": "the top above the free molecule, in eV", "methods_and_checks": ["Plane-wave PAW DFT. rev-vdW-DF2 made the structures and vibrations, from starts that learned potentials proposed, and r²SCAN+rVV10, optB88-vdW and RPBE are single points on those structures. optB88-vdW is close kin to rev-vdW-DF2, so their agreement shows little. RPBE has no dispersion, so it binds large fragments too weakly, to the slab and to each other. A star marks what is adsorbed. Energies are electronic, with no zero-point energy unless they say so. PET-MAD ran with D3 dispersion. A covered cell keeps its whole layer, and no barrier to getting through that is counted. Against 15 barriers of small molecules on Ru, Rh, Ir and NiAl, derived from measurements (three are those of functionals that match molecular beams, one of them RPBE), the mean absolute error was 0.41 eV (46% of the mean size) in rev-vdW-DF2, 0.50 (55%) in r²SCAN+rVV10, 0.35 (39%) in optB88-vdW and 0.16 (18%) in RPBE. On average rev-vdW-DF2 put the 7 from the gas 0.56 eV (77%) too low, the 5 splittings on the surface 0.29 eV (31%) too low and the 3 recombinations 0.28 eV (22%) too high. In rev-vdW-DF2, 29 differences between them of over 0.2 eV (0.87 on average) were 58% off, and 86% had the right sign. So rev-vdW-DF2 missed our pass mark (0.2 eV and 25%, with differences under 50% off and 85% right in sign). RPBE met it. Trends between faces are barely tested. No measured case had a halogen, a precursor or a large ligand, or was on Mo or a silicide. That check is of clean faces. Among spectators only two values were checked, water's binding among O on Ru and CO's barrier to burning among O on Rh (with 0.44 of a layer, against the measured 0.5), and the mean absolute error was 0.18 eV (20% of the mean size) in rev-vdW-DF2, 0.33 (37%) in r²SCAN+rVV10, 0.18 (21%) in optB88-vdW and 0.27 (30%) in RPBE. These are too few for a pass."], "members": [{"member": "none", "rev-vdW-DF2": -0.76, "r²SCAN+rVV10": -1.01, "optB88-vdW": -0.57, "RPBE": 0.34}, {"member": "Al*, 13 in the cell, or 14.3 a nm²", "rev-vdW-DF2": -0.42, "r²SCAN+rVV10": -0.39, "optB88-vdW": -0.48, "RPBE": 0.51}], "agreement": {"margin": 0.05, "all methods but RPBE": {"on_each_member's_sign": {"agree": 2, "disagree": 0}, "on_each_pair's_order": {"agree": 1, "disagree": 0}}, "all methods": {"on_each_member's_sign": {"agree": 0, "disagree": 2}, "on_each_pair's_order": {"agree": 1, "disagree": 0}}, "r²SCAN+rVV10 against rev-vdW-DF2": {"on_each_member's_sign": {"agree": 2, "disagree": 0}, "on_each_pair's_order": {"agree": 1, "disagree": 0}, "mean_difference": -0.11, "mean_absolute_difference_as_percent_of_the_mean_size": 23.7, "mean_absolute_difference_in_changes_between_members_as_percent_of_their_mean_size": 82.4}, "optB88-vdW against rev-vdW-DF2": {"on_each_member's_sign": {"agree": 2, "disagree": 0}, "on_each_pair's_order": {"agree": 1, "disagree": 0}, "mean_difference": 0.065, "mean_absolute_difference_as_percent_of_the_mean_size": 21.2, "mean_absolute_difference_in_changes_between_members_as_percent_of_their_mean_size": 73.5}, "RPBE against rev-vdW-DF2": {"on_each_member's_sign": {"agree": 0, "disagree": 2}, "on_each_pair's_order": {"agree": 1, "disagree": 0}, "mean_difference": 1.02, "mean_absolute_difference_as_percent_of_the_mean_size": 172.0, "mean_absolute_difference_in_changes_between_members_as_percent_of_their_mean_size": 50.0}}}]}